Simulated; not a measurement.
{"formula": "TlPb2InBr6", "space_group": "R3", "property": "spin–orbit splittings at the band edges", "method": {"name": "r²SCAN with spin–orbit coupling", "program": "dft", "known_error": "In our tests on 11 semiconductors with no atom heavier than tellurium, r²SCAN's split-off energies were typically 5% under the measured ones (in Carrier and Wei, arXiv:cond-mat/0403409), while its gaps are usually too narrow, and its spin splittings have had only one test against measurement (Sakano et al., arXiv:1205.3005)."}, "notes": ["The bands, and so the gap, were made self-consistent with spin–orbit coupling, with no atom moved.", "Coordinates of k are in the reciprocal axes of the conventional cell.", "The remaining notes are on the crystal's structure and ground state.", "Without spin–orbit coupling, the gap in r²SCAN+rVV10 of a halide of Tl or Pb is typically about 10% too narrow.", "With spin–orbit coupling a gap in r²SCAN+rVV10 is usually too narrow, so it needn't be nearer the real one than the gap without."], "caution": "Some of these results are doubtful; see the notes after them.", "values": {"r²SCAN_gap_without_the_coupling_eV": 2.93, "r²SCAN_gap_with_the_coupling_eV": 1.89, "valence_top_at": "zone-boundary point k = (0, 0, 1.5)", "conduction_bottom_at": "near k = (0.12, 0, 0)", "valence_spin_splitting_meV": 0, "valence_spin_splitting_coefficient_α_eV_Å": 0.06, "conduction_spin_splitting_meV": 370, "conduction_spin_splitting_coefficient_α_eV_Å": 1.8}, "structure": {"cell": {"a": 8.247, "c": 18.648}, "sites": [["Tl", "3a", 0, 0, 0], ["Pb", "3a", 0, 0, 0.23], ["Pb", "3a", 0, 0, 0.7293], ["In", "3a", 0, 0, 0.5012], ["Br", "9b", 0.0777, 0.7115, 0.7977], ["Br", "9b", 0.0768, 0.3732, 0.2939]], "relaxed_in": "r²SCAN+rVV10", "starting_structure": "a calculated one from the Alexandria database"}, "ground_state": {"method": "r²SCAN+rVV10", "program": "dft", "energy_above_hull_meV_per_atom": 68, "magnetic_order": "none"}, "notes_on_the_results": {"notes": ["r²SCAN's gap with the coupling, 1.89 eV, is well under HSE06's, 3.32, which can make the spin splittings many times too large.", "Without the coupling, neither edge is a threefold level that lies clear of the other bands, so no split-off energy is given.", "Spins at the valence edge: the band's two branches lie within 1 meV of each other. Near the zone-boundary point k = (0, 0, 1.5) they part by 2αk, with a linear coefficient α of 0.06 eV Å across [0 0 1] and under 0.05 along it. The spins point towards the point or away from it, in a radial pattern, one way where k lies along [0 0 1] and the other way where it lies across that. Their component along any one axis makes up at most 45% of their squared length, with each direction of k weighted by its splitting squared. Rashba's pattern makes up 0% of the spins' squared length, with the same weights.", "Spins at the conduction edge: the band's two branches lie 367 meV apart. The edge lies 0.110 Å⁻¹ from Γ, where time reversal makes them meet, and 97 meV lower than the band there. Near Γ they part by 2αk, with a linear coefficient α of 1.83 eV Å across [0 0 1] and next to nothing along it. The spins circle round the point at right angles to k, in Rashba's pattern. Their component along any one axis makes up at most 49% of their squared length, with each direction of k weighted by its splitting squared. Rashba's pattern makes up 98% of the spins' squared length, with the same weights.", "The remaining notes are on the crystal's structure and ground state.", "The crystal's relaxation moved far from the starting structure."]}, "run_times": {"this_property": ["r²SCAN single point, 2 runs (10 atoms): 9 s (3×3×3 k-mesh) and 16 s (5×5×5 k-mesh) on 4 vCPUs (Intel Xeon).", "r²SCAN single point with band energies, 4 runs (10 atoms, 3×3×3 k-mesh): from 16 s (bands at 15 k-points) to 29 s (bands at 49 k-points) on 4 vCPUs (Intel Xeon), summing to 91 s.", "r²SCAN+SOC single point with band energies (10 atoms, 3×3×3 k-mesh, with a search for the band edges over many further k-points): 35 s on 16 vCPUs (Intel Xeon).", "Together these used 17 vCPU-minutes."]}}